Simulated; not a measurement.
{"formula": "MnAgZn2", "space_group": "Fm-3m", "property": "magnetic ground state among collinear orders", "method": {"name": "r²SCAN", "program": "dft", "known_error": "On metals of V to Ni other than oxides and halides in our tests, it told rightly whether a magnet has a net moment or is an antiferromagnet in 82 of 96, made strong magnets' net moments 14% too large on average, and gave moments to 13 of 22 that have no magnetic order. Its competing phases and elements may have used any of our builds. Put on one zero, their energies agreed within 0.13 meV per atom in nine of ten, but about one magnetic run in fifty ended in another state."}, "notes": ["The moments are spins alone, and a site's is that within a sphere whose radius is about 0.4 of its atom's shortest bond.", "Moments that are too large can reverse the polarisation's sign, as they do in iron.", "In our tests r²SCAN made most magnetic metals' net moments too large, a few by over half. A weak moment can be several times too large, and even a large one may not be real."], "caution": "Some of these results are doubtful; see the notes after them.", "structure": {"cell": {"a": 6.204}, "sites": [["Mn", "4a", 0, 0, 0], ["Ag", "4b", 0.5, 0.5, 0.5], ["Zn", "8c", 0.25, 0.25, 0.25]], "relaxed_in": "r²SCAN", "starting_structure": "a calculated one from the Open Quantum Materials Database"}, "values": {"magnetic_order": "ferromagnetic", "kind_of_order_is_decided_in_this_method": true, "net_moment_μB_per_formula_unit": 3.96, "magnetisation_T": 0.77, "site_moments_μB": {"Mn": 3.97, "Zn": -0.04}, "spin_polarisation_at_fermi_level_percent": -25, "list_of_orders": [{"order": "parallel spins", "energy_meV_per_magnetic_atom": 0}, {"order": "spins opposed in 1/4 of the Mn–Mn pairs at 4.39 Å and half at 6.21 Å", "energy_meV_per_magnetic_atom": 45}, {"order": "spins opposed in 2/3 of the Mn–Mn pairs at 4.39 Å and none at 6.21 Å", "energy_meV_per_magnetic_atom": 111}, {"order": "spins opposed in 2/3 of the Mn–Mn pairs at 4.39 Å and 1/3 at 6.21 Å", "energy_meV_per_magnetic_atom": 184}]}, "ground_state": {"method": "r²SCAN", "program": "dft", "energy_above_hull_meV_per_atom": 47}, "notes_on_the_results": {"notes": ["By their coarse meshes of k-points, the list's energies can be several meV off.", "The polarisation is averaged over about 0.1 eV, and is negative since it favours the minority spin.", "This is the lowest state found from five collinear starts. The list's distances and energies, per Mn, are from rougher runs with fewer k-points, on the structure relaxed from parallel spins. With the two compared states relaxed and with the full k-points, the best other state of short period (spins opposed in 2/3 of the pairs at 4.39 Å and none at 6.21 Å) lies 91 meV per Mn higher. An order that turns over less often, as with two layers up and two down, or unevenly, as with one spin in four, lies closer to parallel spins, at +37 meV per Mn with the full k-points, but isn't counted as the best other state. The list leaves out further states, from +186 up."]}}